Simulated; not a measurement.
{"formula": "Zr2Pd2GaBi", "space_group": "I-42d", "property": "lattice thermal conductivity", "of": {"temperature_K": 600}, "method": {"name": "the phonons' Boltzmann equation with three-phonon, four-phonon and isotope scattering, and wave-like tunnelling between branches, on forces from r²SCAN", "program": "The DFT code, phono3py 4.13 and FourPhonon 1.3, with our own scripts for the force constants", "known_error": "In our test of r²SCAN near 300 K on 44 crystals that are bonded in three dimensions, it lay typically 13% above single crystals' measured values and 50% above polycrystals', and one in ten was off by a factor of 2."}, "notes": ["The crystal is taken as perfectly ordered, and any mixing of its elements on one kind of site, as in a solid solution, would usually lower the conductivity, and greatly if their masses differ widely.", "The conductivity is a mean over directions, for the perfect lattice as it is at 0 K, whether or not that survives to this temperature.", "The force constants were fitted to the forces in 118 randomly displaced supercells, with Born charges found by perturbation theory with r²SCAN.", "The strongest bonds set the cubic forces' share, which says little of a loosely held atom.", "The carriers' medians are weighted by the heat that each mode carries, and that of the free path needn't be the product of the other two. These medians follow whichever modes still carry the heat, so more scattering can raise them.", "Branches are counted from the lowest at each wavevector.", "The phonons' mesh has 810 wavevectors, and a listed mode's share of the heat is that of all its equivalent wavevectors together. The modes nearest Γ also stand for the longer waves that the mesh misses, so their shares, and those of the lowest frequencies, depend on the mesh.", "Tunnelling between branches is in the conductivity, and is left out of the shares of the heat and of the medians. Tunnelling isn't calculated again for any figure in grains, with one isotope or without four-phonon scattering.", "The grains' walls are taken to scatter every phonon.", "Wavevectors q are in the reciprocal axes of the conventional cell.", "The vibrations are calculated without spin–orbit coupling, which can shift them with such heavy atoms.", "The remaining notes are on the crystal's structure and ground state.", "The ground state's two gaps alone don't show whether spin–orbit coupling has inverted the bands.", "Without spin–orbit coupling, the gap in r²SCAN of a compound of Pb, Bi or Po can be far wider than the real one, as it is in PbTe and Bi₂Te₃."], "values": {"conductivity_W_per_m_K": 3.6, "conductivity_by_axis_W_per_m_K": {"a": 3.6, "b": 3.6, "c": 3.5}, "isotopically_pure_conductivity_W_per_m_K": 3.6, "conductivity_in_100_nm_grains_W_per_m_K": 2.3, "lattice_thermal_diffusivity_mm2_per_s": 1.8, "isochoric_heat_capacity_MJ_per_m3_K": 1.94, "heat_carriers": {"median_free_path_nm": 42, "median_speed_km_per_s": 2.3, "median_lifetime_ps": 13, "percent_of_heat_capacity_that_carries_half_the_heat": 0.67}, "frequency_below_which_heat_is_carried_cm-1": {"50%": 45, "90%": 103}, "percent_of_heat_by_frequency_cm-1": {"0 to 20": 11, "20 to 40": 34, "40 to 60": 25, "60 to 80": 15, "80 to 100": 4, "100 to 120": 4, "120 to 140": 3, "over 140": 4}, "percent_of_heat_by_branch": {"1": 26, "2": 25, "3": 33, "4": 2, "5": 2, "6": 1, "7 to 36": 12}, "modes_that_carry_the_most_heat": [{"branch": 3, "at": "q = (1/9, 0, 0)", "equivalent_wavevectors": 4, "frequency_cm-1": 26, "speed_km_per_s": 4.4, "lifetime_ps": 58, "percent_of_heat": 5.2}, {"branch": 3, "at": "q = (1/9, 0, 1/5)", "equivalent_wavevectors": 8, "frequency_cm-1": 37, "speed_km_per_s": 4.5, "lifetime_ps": 28, "percent_of_heat": 4.4}, {"branch": 3, "at": "q = (0, 0, 1/5)", "equivalent_wavevectors": 2, "frequency_cm-1": 24, "speed_km_per_s": 4.4, "lifetime_ps": 92, "percent_of_heat": 3.6}, {"branch": 3, "at": "q = (1/9, 1/9, 1/5)", "equivalent_wavevectors": 8, "frequency_cm-1": 46, "speed_km_per_s": 4.5, "lifetime_ps": 20, "percent_of_heat": 2.7}, {"branch": 2, "at": "q = (1/9, 0, 0)", "equivalent_wavevectors": 4, "frequency_cm-1": 15, "speed_km_per_s": 2.6, "lifetime_ps": 84, "percent_of_heat": 2.6}, {"branch": 1, "at": "q = (1/9, 0, 1/5)", "equivalent_wavevectors": 8, "frequency_cm-1": 17, "speed_km_per_s": 2.2, "lifetime_ps": 73, "percent_of_heat": 2.6}, {"branch": 2, "at": "q = (1/9, 0, 1/5)", "equivalent_wavevectors": 8, "frequency_cm-1": 21, "speed_km_per_s": 2.5, "lifetime_ps": 50, "percent_of_heat": 2.5}, {"branch": 1, "at": "q = (1/9, 0, 0)", "equivalent_wavevectors": 4, "frequency_cm-1": 15, "speed_km_per_s": 2.5, "lifetime_ps": 78, "percent_of_heat": 2.4}], "heat_capacity_weighted_anharmonic_linewidth_percent_of_frequency": 1.3, "cubic_forces_at_classical_thermal_displacements_percent_of_harmonic": 21, "four_phonon_percent_of_heat_carrying_phonons_scattering": 6, "tunnelling_percent_of_conductivity": 5}, "structure": {"cell": {"a": 6.332, "c": 12.609}, "sites": [["Zr", "8c", 0, 0, 0.2434], ["Pd", "8d", 0.237, 0.25, 0.125], ["Ga", "4a", 0, 0, 0], ["Bi", "4b", 0, 0, 0.5]], "relaxed_in": "r²SCAN", "starting_structure": "a calculated one from the Open Quantum Materials Database"}, "ground_state": {"method": "r²SCAN", "program": "dft", "energy_above_hull_meV_per_atom": 0, "magnetic_order": "none"}, "notes_on_the_results": {"notes": ["The conductivity would be 7% higher without four-phonon scattering, and 1% lower in the relaxation-time approximation.", "Our own correction for the longest sound waves, which phono3py's mesh samples poorly, gives 13% of the conductivity.", "A separate calculation of its harmonic spectrum, by frozen waves, found no imaginary mode at its own wavevectors."]}, "run_times": {"this_property": ["Drawing of randomly displaced supercells: 1 s on 4 vCPUs (AMD EPYC).", "r²SCAN single point, 112 runs: from 17 s (36 atoms, 12 k-points) to 2.5 min (60 atoms, 12 k-points) on 16 vCPUs, summing to 99 min.", "r²SCAN single point, 10 runs (36 atoms, 9 k-points): 41 to 55 s each on 4 vCPUs (Intel Xeon), summing to 7.8 min.", "r²SCAN DFPT permittivity and Born charges with their ground state (12 atoms, 147 k-points, 320-point k-mesh for the field's response in a reduced basis): 14 min on 16 vCPUs (Intel Xeon).", "phono3py and FourPhonon, phonon Boltzmann transport with three-phonon scattering and randomly sampled four-phonon processes, after a fit of force constants to given forces (12 atoms, 810 three-phonon q-points): 4.2 min on 16 vCPUs (AMD EPYC).", "Together these used 32 vCPU-hours."]}}